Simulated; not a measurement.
{"formula": "C8H7BrN4", "space_group": "Pca2_1", "property": "band gap", "method": {"name": "HSE06, without phonons or spin–orbit coupling, but for the values that name the coupling", "program": "dft", "known_error": "In our tests on crystals of molecules or rare-gas atoms, HSE06's gap was 2 to 4.6 eV narrower than our G₀W₀'s and 3.8 narrower than one measured band gap, though 0.3 above one edge of absorption."}, "values": {"band_gap_eV": 4.45, "gap_type": "direct", "valence_top_at": "Γ", "conduction_bottom_at": "Γ", "least_direct_gap_eV": 4.45, "band_gap_with_spin_orbit_eV": 4.45}, "structure": {"cell": {"a": 5.984, "b": 6.655, "c": 21.405}, "sites": [["C", "4a", -0.0028, 0.2485, 0], ["C", "4a", 0.0261, 0.1896, 0.1743], ["C", "4a", 0.0518, 0.8208, 0.6132], ["C", "4a", 0.0824, 0.2426, 0.0636], ["C", "4a", 0.1072, 0.7994, 0.8807], ["C", "4a", 0.1221, 0.3222, 0.6363], ["C", "4a", 0.2011, 0.311, 0.5756], ["C", "4a", 0.2399, 0.2632, 0.1851], ["H", "4a", 0.0444, 0.6221, 0.1457], ["H", "4a", 0.0458, 0.2426, 0.4049], ["H", "4a", 0.0793, 0.8571, 0.7128], ["H", "4a", 0.0944, 0.3552, 0.5371], ["H", "4a", 0.1314, 0.7046, 0.8399], ["H", "4a", 0.1031, 0.9572, 0.8668], ["H", "4a", 0.2188, 0.8762, 0.604], ["N", "4a", -0.0168, 0.3155, 0.9027], ["N", "4a", 0.1145, 0.3257, 0.9515], ["N", "4a", 0.2056, 0.7652, 0.4222], ["N", "4a", 0.2069, 0.8098, 0.4823], ["Br", "4a", 0.1506, 0.2861, 0.7681]], "relaxed_in": "r²SCAN+rVV10", "starting_structure": "a measured one from the Crystallography Open Database"}, "ground_state": {"method": "r²SCAN+rVV10", "program": "dft", "energy_above_hull_meV_per_atom": 332, "band_gap_eV": 3.7, "magnetic_order": "none"}, "notes_on_the_results": {"notes": ["Spin–orbit coupling doesn't change the gap in r²SCAN on this structure, and so is taken not to change HSE06's.", "The remaining notes are on the crystal's structure and ground state.", "Its volume ends 7% smaller than in the measured structure from which it began. The calculation leaves out thermal and zero-point expansion."]}, "run_times": {"this_property": ["HSE06 single point with band energies (80 atoms, 12 k-points, bands at 7 k-points): 2.6 min on 32 vCPUs (Intel Xeon).", "r²SCAN single point, 2 runs (80 atoms): 15 s (12 k-points) and 33 s (50 k-points) on 16 vCPUs (Intel Xeon).", "r²SCAN single point with band energies, 2 runs (80 atoms, 12 k-points): 16 s (bands at 4 k-points) and 28 s (bands at 36 k-points) on 16 vCPUs (Intel Xeon).", "r²SCAN+SOC single point with band energies (80 atoms, 12 k-points, with a search for the band edges over many further k-points): 5.7 min on 16 vCPUs (Intel Xeon).", "Together these used 3.3 vCPU-hours.", "Of these, the runs added for a study of the band edges with spin–orbit coupling (methods run: r²SCAN, r²SCAN+SOC) used 1.9 vCPU-hours.", "A calculation may also rest on runs that weren't added for it."]}}